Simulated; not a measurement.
{"formula": "Mo4FeB3", "space_group": "I4/mcm", "property": "magnetic moments under pressure", "method": {"name": "r²SCAN, from cells of slightly less and more volume with the shape and atoms relaxed, at 0 K", "program": "dft", "known_error": "In our tests of r²SCAN on three strongly magnetic metals, the net moment's fall with pressure was within 12% of the measured one in two of them, but three times too small in YFe₂, and in 29 crystals whose d ln m/d ln V was 1 or more, another meta-GGA found no magnetic order in half, and typically differed by a factor of two in the rest."}, "notes": ["The remaining notes are on the crystal's structure and ground state.", "r²SCAN puts the magnetic metals Cr, Fe and Co too low in energy beside many of their compounds, so one that has been made can seem unstable, most of all where that element is among its competing phases.", "A non-collinear magnetic order, of which none was calculated, may be lower.", "r²SCAN can give a metal moments that are too large, or that the real one lacks, and can choose the wrong order."], "values": {"log_moment_slope_with_log_volume": 1.46, "hydrostatic_bulk_modulus_GPa": 296}, "structure": {"cell": {"a": 5.698, "c": 10.97}, "sites": [["Mo", "16l", 0.1736, 0.6736, 0.144], ["Fe", "4c", 0, 0, 0], ["B", "4a", 0, 0, 0.25], ["B", "8h", 0.3829, 0.8829, 0]], "relaxed_in": "r²SCAN", "starting_structure": "a calculated one, made by putting other elements into a structure from the Materials Project or the Crystallography Open Database and relaxing it with the learned potential PET-OMat"}, "ground_state": {"method": "r²SCAN", "program": "dft", "energy_above_hull_meV_per_atom": 24, "magnetic_order": "antiferromagnetic"}, "notes_on_the_results": {"notes": ["With 2% less and more volume (steps of 0.02 in ln V), and the shape and atoms relaxed, in the same magnetic order, the pressure changes by +6.17 and −5.66 GPa, which is a bulk modulus of 296 GPa. Each 1% of volume changes a by 0.36% and c by 0.27%.", "The integral of the spin density's size, which is 0.38 μB per atom, changes by −2.97% when squeezed and by +2.89% when stretched, so d ln m/d ln V is 1.46."]}, "run_times": {"this_property": ["r²SCAN relaxation in a fixed cell, 8 runs (32 atoms, 288 k-points, spin-polarised): from 70 s (2 steps) to 2.4 min (4 steps) on 16 vCPUs (AMD EPYC), summing to 13 min."]}}